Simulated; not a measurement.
{"formula": "Sr3Ga4Al2", "space_group": "P-6m2", "property": "Bader charges", "method": {"name": "r²SCAN, with Bader's analysis of the density", "program": "our DFT code", "known_error": "In our tests on over 100 crystals, our DFT code's and VASP's mean charges of an element differed by 0.01 e in the median, and by about 0.3 e at most, in perchlorates, where our DFT code's match a calculation with all the electrons."}, "notes": ["Sites are numbered by element in the order of the structure's list, and are given only where an element's atoms differ by 0.05 e or more.", "A Bader charge is not an oxidation state: in a salt it's usually smaller, and in an alloy it also counts how the atoms share the space.", "Our own script averages the atoms' charges, and gives any maximum of the density on a bond between two like atoms of a non-metal or metalloid to those atoms.", "Electrons between the atoms, as in an electride, count as an atom's unless the density has a maximum there."], "caution": "Some of these results are doubtful; see the notes after them.", "structure": {"cell": {"a": 4.373, "c": 28.793}, "sites": [["Sr", "2g", 0, 0, 0.0823], ["Sr", "2g", 0, 0, 0.25], ["Sr", "2g", 0, 0, 0.4146], ["Ga", "1c", "1/3", "2/3", 0], ["Ga", "1e", "2/3", "1/3", 0], ["Ga", "2h", "1/3", "2/3", 0.1661], ["Ga", "2h", "1/3", "2/3", 0.3327], ["Ga", "2i", "2/3", "1/3", 0.332], ["Al", "1d", "1/3", "2/3", 0.5], ["Al", "1f", "2/3", "1/3", 0.5], ["Al", "2i", "2/3", "1/3", 0.1662]], "relaxed_in": "r²SCAN", "starting_structure": "a calculated one from the Alexandria database"}, "values": {"mean_charges_e": {"Sr": 1.38, "Ga": -1.03, "Al": null}, "charges_of_unlike_sites_e": {"Ga1": -0.68, "Ga2": -0.71, "Ga3": -2.02, "Ga4": -0.69, "Ga5": -0.7}, "mean_basin_volumes_Å3": {"Sr": 21.2, "Ga": 31.1, "Al": 22.2}, "electrons_outside_the_atoms_per_formula_unit": null}, "ground_state": {"method": "r²SCAN", "program": "our DFT code", "energy_above_hull_meV_per_atom": 13, "magnetic_order": "none"}, "notes_on_the_results": {"notes": ["The density has maxima away from the nuclei, whose 0.81 electrons per formula unit belong to no atom.", "Some are so faint that a small change of the density could remove them. Al has +0.39 e with them and about −0.02 without, so its charge is not settled.", "The basins leave out 2% of the cell, where the density is under 0.001 electrons per bohr³ or belongs to no atom."]}, "run_times": {"this_property": ["Our DFT code, r²SCAN single point with Bader charges (18 atoms, 242 k-points): 15 s on 16 vCPUs (AMD EPYC)."]}}